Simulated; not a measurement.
{"formula": "Ca2MgIr2", "space_group": "C2/c", "property": "relaxed structure and formation energy", "method": {"name": "r²SCAN", "program": "our DFT code", "known_error": "On alloys and other crystals with few anions or none in our tests, it missed measured formation enthalpies by 0.05 eV per atom and volumes by 1.5% on average. Its competing phases and elements may have used any of our builds. Put on one zero, their energies agreed within 0.13 meV per atom in nine of ten, but about one magnetic run in fifty ended in another state."}, "notes": ["A learned potential took the relaxation's first steps, and DFT finished it. No distortion of lower symmetry was looked for, except any that an order of spins or orbitals brings, so the crystal may be unstable against one.", "The values with spin–orbit coupling rest on a further run, with no atom moved and the spins started along c. All the others leave it out. In our tests on six compounds, our DFT code and VASP differed by 0.01 eV per atom on average in the coupling's effect on the formation energy.", "The hull is built from a list of measured and predicted phases of these elements, in the same method. Most of those were relaxed by a learned potential and then loosely by DFT, which in a few left the potential's cell as it was.", "In our tests the cohesive energies of 22 transition metals missed by 0.4 eV per atom on average, and a compound carries its elements' errors in proportion.", "The states at the Fermi level are averaged over about 0.1 eV.", "The formation energy is relative to fcc Ca, hcp Mg and fcc Ir."], "caution": "Some of these results are doubtful; see the notes after them.", "values": {"formation_energy_eV_per_atom": -0.392, "energy_above_hull_meV_per_atom": 49, "cohesive_energy_eV_per_atom": 4.42, "band_gap_eV": 0.0, "states_at_fermi_level_per_eV_per_atom": 0.48, "unenhanced_sommerfeld_coefficient_mJ_per_K2_per_mol_of_atoms": 1.13, "density_g_per_cm3": 7.47, "volume_Å3_per_atom": 21.72, "magnetic_order": "ferromagnetic", "kind_of_order_is_decided_in_this_method": false, "net_moment_μB_per_formula_unit": 0.49, "formation_energy_with_spin_orbit_eV_per_atom": -0.376, "band_gap_with_spin_orbit_eV": 0.0, "states_at_fermi_level_with_spin_orbit_per_eV_per_atom": 0.57, "dimensions_of_bonding": 3, "is_polar": false, "nearest_neighbours_Å": {"Ir–Ir": 2.51, "Mg–Ir": 2.63, "Ca–Ir": 3.02}, "neighbours": {"Ca": "6 Ir at 3.02 to 3.16 Å, 4 Mg at 3.23 to 3.53 Å and 5 Ca at 3.61 to 3.69 Å", "Mg": "4 Ir (2 at 2.63 and 2 at 2.64 Å) and 8 Ca at 3.23 to 3.53 Å [distorted icosahedron]", "Ir": "1 Ir at 2.51 Å, 2 Mg at 2.63 and 2.64 Å and 6 Ca at 3.02 to 3.16 Å [1 more Ir at 3.16 Å]"}, "lowest_mixture_of_other_formulas": [{"formula": "Ca3MgIr3", "space_group": "Cmcm", "share_of_atoms": 0.84, "formation_energy_eV_per_atom": -0.45, "structure_is_by_analogy": true}, {"formula": "CaMg2Ir", "space_group": "Pnma", "share_of_atoms": 0.16, "formation_energy_eV_per_atom": -0.392, "structure_is_by_analogy": true}], "energy_above_that_mixture_meV_per_atom": 49}, "structure": {"cell": {"a": 9.796, "b": 5.671, "c": 8.049, "beta": 103.67}, "sites": [["Ca", "8f", 0.1496, 0.1416, 0.1486], ["Mg", "4e", 0, 0.6103, 0.25], ["Ir", "8f", 0.1391, 0.354, 0.5089]], "relaxed_in": "r²SCAN", "before_relaxation": {"source": "a calculated one from the Alexandria database", "space_group": "C2/c", "cell": {"a": 9.961, "b": 5.66, "c": 8.06, "beta": 103.67}, "sites": [["Ca", "8f", 0.1496, 0.1473, 0.1485], ["Mg", "4e", 0, 0.6171, 0.25], ["Ir", "8f", 0.1355, 0.3429, 0.5047]]}}, "notes_on_the_results": {"notes": ["Another structure of this formula, one from Alexandria in space group Immm, lies 34 meV per atom below the crystal. That structure has a formation energy of −0.426 eV per atom and 21.4 Å³ per atom, and is listed with 5 atoms in its primitive cell. On its own mesh of k-points, that structure's gap is zero in r²SCAN.", "The magnetic order is undecided, since the lowest states are too close to rank with confidence. DFT often gives a metal weak moments that the real one lacks, so this one's may not be real."]}, "run_times": {"relaxation_and_ground_state": ["The learned potential PET-MAD, first guess at the structure, which DFT may not use (10 atoms): 10 s on 4 vCPUs (Intel Xeon).", "Our DFT code, r²SCAN single point, 2 runs (10 atoms): 13 s (196 k-points, light settings) and 16 s (48 k-points, spin-polarised) on 4 vCPUs (AMD EPYC).", "Our DFT code, r²SCAN single point, 14 runs (spin-polarised): from 9 s (10 atoms, 196 k-points, light settings) to 39 s (10 atoms, 405 k-points) on 16 vCPUs (AMD EPYC), summing to 4.3 min.", "Our DFT code, r²SCAN relaxation (10 atoms, 192 k-points, spin-polarised, 6 steps): 29 s on 16 vCPUs (AMD EPYC).", "Our DFT code, r²SCAN single point with band energies (10 atoms, 405 k-points, bands at 297 k-points, spin-polarised): 28 s on 16 vCPUs (AMD EPYC).", "Our DFT code, r²SCAN single point with density of states (10 atoms, 90 k-points, 720-point k-mesh for the density of states, spin-polarised): 25 s on 16 vCPUs (AMD EPYC).", "Our DFT code, r²SCAN+SOC single point with density of states (10 atoms, 90 k-points, 720-point k-mesh for the density of states): 92 s on 16 vCPUs (AMD EPYC).", "Together these used 2.0 vCPU-hours."]}}